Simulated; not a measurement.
{"formula": "CsMnTiOF5", "space_group": "Imma", "property": "band gap", "method": {"name": "HSE06, without phonons or spin–orbit coupling", "program": "dft", "known_error": "In our tests on 44 magnetic insulators of 3d metals, HSE06 missed the measured gap, mostly an edge of absorption, by 0.7 eV on average, and was usually too wide."}, "notes": ["Whether the gap is direct is judged in the zone of the magnetic cell, which is twice as large as the crystal's primitive cell and folds its bands.", "Excitations within a partly filled d shell can absorb light far below this gap.", "The remaining notes are on the crystal's structure and ground state.", "r²SCAN+U can choose the wrong magnetic order, or give one to a crystal that really has none."], "values": {"band_gap_eV": 3.41, "gap_type": "direct", "least_direct_gap_eV": 3.41, "sizes_of_the_largest_moments_within_atomic_spheres_μB": {"Mn": 4.23}}, "structure": {"cell": {"a": 7.331, "b": 7.54, "c": 10.536}, "sites": [["Cs", "4e", 0, 0.25, 0.61], ["Mn", "4a", 0, 0, 0], ["Ti", "4c", 0.25, 0.25, 0.25], ["O", "4e", 0, 0.25, 0.2762], ["F", "4e", 0, 0.25, 0.9185], ["F", "16j", 0.2235, 0.0681, 0.1213]], "relaxed_in": "r²SCAN+U (U = 1.7 eV on Mn and 1.4 eV on Ti)", "starting_structure": "a calculated one from the Materials Project"}, "ground_state": {"method": "r²SCAN+U", "program": "dft", "energy_above_hull_meV_per_atom": 22, "band_gap_eV": 2.39, "magnetic_order": "antiferromagnetic"}, "run_times": {"this_property": ["HSE06 single point with band energies (36 atoms, 18 k-points, bands at 7 k-points, spin-polarised): 37 s on 32 vCPUs (AMD EPYC)."]}}